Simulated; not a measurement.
{"formula": "Li4CaB10O16(OH)4", "space_group": "Pnc2", "property": "point defect", "of": {"defect": "Na on Ca's site"}, "method": {"name": "r²SCAN supercell at one k-point, searched from several starting structures in PBEsol, corrected for its size, and set against HSE06's band edges", "program": "VASP 6.6.1, with our DFT code for the band edges and the permittivity, and pydefect 0.10.1 for the correction", "known_error": "Twenty-four acceptors' levels were 0.26 eV from measured ones on average, and mostly too deep; formation energies were 0.5 eV off for Schottky and Frenkel pairs, nearly all in halides, and a like calculation of neutral oxygen vacancies was 0.8 eV off."}, "notes": ["Charges from +1 to −1 were calculated, in a supercell of 156 atoms whose images lie 12.1 Å apart. There, at one mean-value k-point, away from Γ, VASP relaxed eight defect structures with PBEsol, and then, with r²SCAN, the best at each charge that the defect held. A relaxation stops, often at its first step in the second functional, once it is predicted to gain under 4 meV more in the first or 8 meV in the second, and that gain is counted. One that runs out of steps may have up to 50 meV left. The size correction (after Kumagai and Oba) uses a static permittivity of 6.5 to 8.6 by axis.", "Only the nearest neighbours are listed, so longer bonds may be left out.", "The remaining notes are on the crystal's structure and ground state.", "The gap in r²SCAN is typically 20 to 30% too narrow, by our tests."], "caution": "Some of these results are doubtful; see the notes after them.", "structure": {"cell": {"a": 8.284, "b": 8.793, "c": 9.335}, "sites": [["Li", "4c", 0.1767, 0.057, 0], ["Li", "4c", 0.3246, 0.5464, 0.1907], ["Ca", "2a", 0, 0, 0.372], ["H", "4c", 0.3194, 0.1211, 0.3649], ["H", "4c", 0.3147, 0.6475, 0.7686], ["B", "2a", 0, 0, 0.7206], ["B", "2b", 0.5, 0, 0.9676], ["B", "4c", 0.0714, 0.7484, 0.608], ["B", "4c", 0.1821, 0.225, 0.752], ["B", "4c", 0.3165, 0.7231, 0.4516], ["B", "4c", 0.4304, 0.2399, 0.0945], ["O", "4c", 0.0665, 0.1811, 0.1611], ["O", "4c", 0.0976, 0.5976, 0.1191], ["O", "4c", 0.1016, 0.0932, 0.8077], ["O", "4c", 0.1779, 0.6606, 0.5354], ["O", "4c", 0.2193, 0.1753, 0.3747], ["O", "4c", 0.2441, 0.6685, 0.8481], ["O", "4c", 0.3257, 0.1752, 0.6744], ["O", "4c", 0.3944, 0.0925, 0.0641], ["O", "4c", 0.399, 0.5996, 0.3815], ["O", "4c", 0.4277, 0.6935, 0.051]], "relaxed_in": "r²SCAN", "starting_structure": "a calculated one from the Materials Project"}, "values": {"stable_charges": null, "transition_levels": null, "formation_energy_with_fermi_level_at_valence_band_top_eV": null, "formation_energy_with_fermi_level_in_mid_gap_eV": null}, "ground_state": {"method": "r²SCAN", "program": "our DFT code", "energy_above_hull_meV_per_atom": 2, "magnetic_order": "none"}, "notes_on_the_results": {"notes": ["The band edges are HSE06's, by our DFT code, 6.9 eV apart. Aligned by the mean electrostatic potential, HSE06's valence-band top lies 0.86 eV below r²SCAN's, and its conduction-band bottom 0.39 eV above r²SCAN's, whose gap is 5.60 eV with the supercell's settings. Unless it is said below, a deep level stays put while those edges move, so its depth changes by that edge's shift.", "The defect's levels aren't settled, since at a charge of +1 a run didn't finish or didn't settle.", "The study goes on without counting those runs of the defect, so none of the numbers below is settled. That leaves no calculated state at a charge of +1, though one there may be stable. It may lie far lower, so any formation energy below may be far too high, and any charge beyond those that were calculated is a guess. As the Fermi level rises through the gap, the defect's charge goes from 0 to −1. (0/−1) lies 1.78 eV above the valence-band top and 5.08 eV below the conduction-band bottom: its hole traps itself on a single O (one with 1 B, 1 H and 1 Na neighbours). That comes from the closed shell's own orbital, counted from the band edge, which avoids the self-interaction that spreads such a carrier. This level moves with that edge, so HSE06's shift is no part of its depth.", "At a charge of −1, it has 8 O at 2.38 to 2.68 Å and 2 H at 2.44 to 2.47 Å, where Ca had 8 O at 2.38 to 2.59 Å and 2 H at 2.85 Å. At a charge of 0 the defect has the trapped hole. 84% of its orbital is on one O, with 9% on another O nearby. The first O's bond to H, of 0.97 Å, lengthens by 0.58 Å, its bond to B, of 1.45 Å, lengthens by 0.03 Å, and its bond to Na, of 2.39 Å, hardly changes. A bond forms between one H and one O, which close from 2.13 to 1.02 Å.", "Formation energy, not settled: −0.53 eV with the Fermi level in mid-gap (1.12 eV at the valence-band top and −3.96 eV at the conduction-band bottom), under the conditions of growth that favour the defect most, with chemical potentials, counted from the elements at 0 K, of −2.96 eV for Na and −6.45 eV for Ca, in equilibrium with O₂ gas at 1000 K and 1 bar, solid CaB₃O₅(OH) from the Materials Project, solid Ca₂B₈O₁₃(OH)₂ from the Materials Project, solid CaB₃O₄(OH)₃ from the Materials Project, solid Li₃B₅O₈(OH)₂ from the Materials Project and solid NaLiB₄O₇ from the Materials Project. Where the energy is below zero, the defect would form until it had moved the Fermi level. These energies put the crystal 2 meV per atom above its competing phases of other formulas, which is within the functional's error, so it is taken as level with them, which narrows the chemical potentials' range or fixes them.", "At a charge of 0 the defect can capture an electron from the conduction-band bottom, which frees 5.08 eV. Its luminescence isn't settled, since its levels aren't, so these numbers are only for information. The atoms then move, by 4.4 amu^½ Å in mass-weighted distance, and give 2.78 eV to phonons, so the emission peaks at 2.30 eV. Of that relaxation, 0.45 eV is the correction for the cell's size, mostly for the ions' polarisation beyond it. The motion and its forces are only those within the cell. By the forces that set off that motion, the phonons' mean energy is 108 meV, and so the Huang–Rhys factor is 26. That makes the band 1.29 eV wide at half its height in the cold, and 1.31 eV at 300 K. The two states' parabolas cross 0.47 eV up, which is the classical barrier to capture without light. Any error in HSE06's gap passes into these energies.", "At a charge of +1 at least one starting structure didn't settle, or rearranged the whole cell, and is left out."]}, "run_times": {"this_property": ["Our DFT code, r²SCAN single point (78 atoms, 3×3×3 k-mesh): 28 s on 16 vCPUs (Intel Xeon).", "Our DFT code, HSE06 single point (78 atoms, 8 k-points): 5.0 min on 16 vCPUs (Intel Xeon).", "Our DFT code, r²SCAN single point with band energies (78 atoms, 36 k-points, bands at 4 k-points): 17 s on 16 vCPUs (AMD EPYC).", "Our DFT code, r²SCAN DFPT Γ-point phonons, permittivity and Born charges with their ground state (78 atoms, 3×3×3 k-mesh, further k-points of its own for the field's response): 13 min on 16 vCPUs (Intel Xeon).", "pydefect, finite-size charge corrections, 12 runs: 2 to 3 s each on 4 vCPUs (AMD EPYC), summing to 30 s.", "Its runs, timed or not, include those on the perfect crystal, and any on an element, but not those behind its hull of competing phases."]}}